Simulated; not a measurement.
{"formula": "Ti2VGe", "space_group": "P4/mmm", "property": "altermagnetism and spin splitting", "method": {"name": "r²SCAN", "program": "dft", "known_error": "Its classing of a given order agreed with a second analysis for all 137 antiferromagnets in our tests, so it is as sure as the calculated order and structure."}, "notes": ["The remaining notes are on the crystal's structure and ground state.", "r²SCAN can give a metal moments that are too large, or that the real one lacks, and can choose the wrong order."], "caution": "The crystal's structure or ground state is in some doubt; see the notes after the results.", "values": {"is_altermagnet": false, "largest_spin_moment_within_a_sphere_μB": 1.48}, "structure": {"cell": {"a": 3.32, "c": 5.625}, "sites": [["Ti", "2g", 0, 0, 0.2494], ["V", "1c", 0.5, 0.5, 0], ["Ge", "1d", 0.5, 0.5, 0.5]], "relaxed_in": "r²SCAN", "starting_structure": "a calculated one from the Alexandria database"}, "ground_state": {"method": "r²SCAN", "program": "dft", "energy_above_hull_meV_per_atom": 117, "magnetic_order": "antiferromagnetic"}, "notes_on_the_results": {"notes": ["In the calculated order, spins are parallel out to 4.69 Å, and opposed in all of the V–V pairs at 5.62 Å and in all at 6.53 Å. The real crystal's pattern can be another.", "It isn't an altermagnet, since a translation takes one spin's atoms to the other's, which makes the two spins' bands the same at every k-point. None of the orders that were searched is one.", "The remaining notes are on the crystal's structure and ground state.", "Against the structure on which the magnetic orders were first compared, the lowest one's relaxation strains the crystal by up to 1.6%."]}}